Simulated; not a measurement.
{"formula": "Ca2TeI2", "space_group": "R-3m", "property": "band gap", "method": {"name": "HSE06, without phonons or spin–orbit coupling, but for the values that name the coupling", "program": "dft", "known_error": "In our tests on 150 semiconductors to which it gave 1 to 4 eV, HSE06 missed the measured gap by 0.3 eV on average, and was up to about 1 eV too narrow in ionic ones."}, "notes": ["The change that spin–orbit coupling makes to the gap is from HSE06 made self-consistent with it.", "In our tests on 16 gaps under 4 eV, HSE06 with the coupling was 0.2 eV narrower than measured on average, and it can be 1 eV narrower in an ionic crystal.", "Coordinates of k are in the reciprocal axes of the conventional cell."], "structure": {"cell": {"a": 4.477, "c": 31.881}, "sites": [["Ca", "6c", 0, 0, 0.3912], ["Te", "3a", 0, 0, 0], ["I", "6c", 0, 0, 0.2203]], "relaxed_in": "r²SCAN+rVV10", "starting_structure": "a calculated one, made by putting other elements into a structure from the Materials Project or the Crystallography Open Database and relaxing it with the learned potential PET-OMat"}, "values": {"band_gap_eV": 3.42, "gap_type": "indirect", "valence_top_at": "Γ", "conduction_bottom_at": "zone-boundary point k = (0, 0.5, 1)", "least_direct_gap_eV": 4.2, "least_direct_gap_at": "zone-boundary point k = (0, 0.5, 1)", "band_gap_with_spin_orbit_eV": 3.12, "least_direct_gap_with_spin_orbit_eV": 4.07}, "ground_state": {"method": "r²SCAN+rVV10", "program": "dft", "energy_above_hull_meV_per_atom": 1, "band_gap_eV": 2.93, "band_gap_with_spin_orbit_eV": 2.66, "magnetic_order": "none"}, "run_times": {"this_property": ["HSE06 single point with band energies, 2 runs (5 atoms): 5 s (25 k-points, bands at 1 k-point) and 16 s (50 k-points, bands at 2 k-points) on 16 vCPUs (AMD EPYC).", "HSE06+SOC single point with band energies (5 atoms, 25 k-points, bands at 1 k-point): 21 s on 16 vCPUs (AMD EPYC).", "Together these used 11 vCPU-minutes."]}}